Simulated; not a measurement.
{"formula": "Mg2IrH5", "space_group": "I4mm", "property": "orbital make-up of the electronic states", "method": {"name": "r²SCAN, with Löwdin's projections of the states", "program": "our DFT code", "known_error": "In our tests on 61 crystals, our DFT code and VASP agreed within 0.05 eV on a centre and 1 point on a share nine times in ten, but another choice of orbitals often changes a share by 10 to 60% of itself, and typically moves a centre by 0.1 eV, or by 0.3 for an early metal's d and 0.7 for a metal's p."}, "notes": ["Our DFT code projects the states on free atoms' orbitals, made orthogonal by Löwdin's method, and our own script averages over energy, so counts and shares are approximate.", "A shell's centre is the mean energy of the middle 80% of its filled states, over all its element's atoms, and its marks are the means around their 10% and 90% points. Its count includes its share of the bonds, so a formally empty shell has one too.", "Energies are from the valence-band top, and states are counted down to −12 eV. A shell may have gaps between its marks, so its centre is a mean and needn't be a level. Weight in a distant band can pull a mark far out, and the centre too.", "The shares of the highest filled and the lowest empty state are means over any states that are degenerate with them. Those within 0.3 eV can differ, since a flatter band nearby can outweigh that state.", "The rest of the states lies in shells that aren't named, such as most elements' outer s, or in no orbital, as between the atoms. Most metals' empty p shells aren't projected on, so their neighbours' counts and shares take in part of that weight.", "These states are calculated without spin–orbit coupling, which would split Ir 5d."], "values": {"filled_shells": {"Ir 5d": {"electrons_per_atom": 8.3, "centre_eV": -4.46, "lower_mark_eV": -7.5, "upper_mark_eV": -2.7}, "H 1s": {"electrons_per_atom": 1.3, "centre_eV": -6.28, "lower_mark_eV": -9.4, "upper_mark_eV": -2.9}}, "shares_within_0.3_eV_of_the_valence_band_top_percent": {"H 1s": 41, "Ir 5d": 29, "the rest": 30}, "shares_within_0.3_eV_of_the_conduction_band_bottom_percent": {"H 1s": 40, "Ir 5d": 38, "the rest": 21}, "shares_of_the_highest_filled_state_percent": {"H 1s": 45, "Ir 5d": 28, "the rest": 27}, "shares_of_the_lowest_empty_state_percent": {"Ir 5d": 42, "H 1s": 41, "the rest": 17}}, "structure": {"cell": {"a": 4.562, "c": 6.97}, "sites": [["Mg", "4b", 0, 0.5, 0], ["Ir", "2a", 0, 0, 0.2481], ["H", "2a", 0, 0, 0.0083], ["H", "8c", 0.2448, 0.2448, 0.7615]], "relaxed_in": "r²SCAN", "starting_structure": "a calculated one from the Alexandria database"}, "ground_state": {"method": "r²SCAN", "program": "our DFT code", "energy_above_hull_meV_per_atom": 0, "magnetic_order": "none"}, "notes_on_the_results": {"notes": ["The remaining notes are on the crystal's structure and ground state.", "At its size, the gap in r²SCAN is typically 20 to 40% too narrow, by our tests, and can be under half the real one."]}, "run_times": {"this_property": ["Our DFT code, r²SCAN single point with density of states (8 atoms, 9×9×9 k-mesh, 16×16×16 k-mesh for the density of states): 11 s on 16 vCPUs (AMD EPYC)."]}}